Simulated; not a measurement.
{"material": "amorphous Ga₀.₇Al₀.₃O₀.₉₁N₀.₃₉ on GaN", "family": "amorphous insulators on GaN and silicon carbide", "design": {"channel": "GaN", "host": "Ga", "guest": "Al", "share": 0.3, "nitrogen": 0.3}, "what": "band alignment of amorphous Ga₀.₇Al₀.₃O₀.₉₁N₀.₃₉ on GaN(0001)", "method": "The line-up is the mean of 10 stacks in r²SCAN, and the insulator's edges are the median of 6 vibrating cells in dielectric-dependent PBE0. All were quenched with the learned potential PET-MAD. The channel's edges are HSE06's, with spin–orbit coupling. The code is our DFT code, but for the channel's lattice and spin–orbit shift and the permittivity, which are VASP's. The interfaces are abrupt, with no interlayer. A stack has a gap if r²SCAN gives it over 0.3 eV at its one k-point. The others are averaged in, and the barriers are unsound if they are the majority. The optical permittivity is from r²SCAN in VASP.", "check_against_measurements": {"summary": "Barriers for holes were compared with 18 photoemission values from three groups, mostly of simple oxides on GaN. A change of insulator within one group's values was 0.63 eV off, against 1.03 eV for predicting no change, but among the metal oxides alone it was hardly better than predicting no change. Barriers for electrons failed the same check (1.6 eV off, no better than no change), and oxynitrides, the interface's own dipole and the other properties are unchecked.", "properties": {"barrier for holes": {"bar": "missed, with an error in a change of 0.63 eV, where 0.5 was allowed and predicting no change gives 1.03", "least_change_taken_as_resolved": "0.65 eV"}}, "failed": {"barrier for electrons": "an error in a change of 1.63 eV, against a bar of 0.50 and 1.60 for predicting no change"}}, "known_limit": "Against 12 measured cases on GaN and SiC, ten of this method's conduction edges were within about 0.8 eV, as often high as low. MgO's was about 3 eV too low, and that of an oxide of Al and Ti 1.5 eV too high. So a change in the barrier for electrons between insulators was no better than predicting none.", "caveats": ["By our own rule, a cell is partly crystallised if its cations' strongest Bragg peak is over half a perfect crystal's. Glassy ones have 0.15 to 0.4 of it, and some lie between.", "The hybrid's gaps of these glasses can miss those of real films by about 2 eV either way. Silica's is 9.9 eV against a measured 8.9 (Afanas'ev and Stesmans, 2000), and MgO's barriers on GaN are 2.3 eV for holes and 0.1 for electrons, against a measured 1.2 and 2.8 (Supardan and colleagues, 2019)."], "against_photoemission": "This very pair wasn't compared. In the check's Ga₂O₃ on GaN, the insulator's conduction edge over the channel's valence edge is 0.38 eV below one group's measured value, and the barrier for holes is within 0.1 eV of one group's measured value. Nitrogen moves the valence edge, and this design may miss by another amount.", "percent_of_stacks_with_a_gap": 90.0, "channel_gap_ev": 3.154, "values": {"electron_barrier_ev": 0.719, "hole_barrier_ev": 0.158, "insulator_gap_ev": 4.031, "density_g_cm3": 4.354, "optical_permittivity": 3.666}, "standard_errors_of_sampling": {"electron_barrier_ev": 0.095, "hole_barrier_ev": 0.104, "insulator_gap_ev": 0.041, "density_g_cm3": 0.089, "optical_permittivity": 0.069}, "partly_crystallised_but_counted_with_the_rest": {"stacks": "0 of 10", "cells_of_the_glass": "0 of 6"}, "definitions": "The barrier for holes is the channel's valence edge less the insulator's, and that for electrons is the insulator's conduction edge less the channel's. By our own rule, the glass's valence edge passes over one filled level for every 20 anions, which in oxides usually puts it 0.2 to 0.7 eV under the highest, and with nitrogen can put it further. Its conduction edge passes over up to as many empty levels that are spread over fewer than ten atoms.", "run_times": ["r²SCAN and HSE06 on the channel's crystal in our DFT code (4 atoms): 11 s on 16 vCPUs (Intel Xeon).", "melt, quench and vibrations of the glass with PET-MAD, 6 runs (129 atoms): 3,050 to 4,004 s each on 4 vCPUs (AMD EPYC).", "r²SCAN relaxation of the glass in our DFT code, 6 runs (129 atoms): 147 to 541 s each on 16 vCPUs (AMD EPYC, Intel Xeon).", "levels of the glass in our DFT code, once with HSE06 and twice with dielectric-dependent PBE0, 6 runs (129 atoms): 323 to 1,130 s each on 16 vCPUs (AMD EPYC, Intel Xeon).", "melt and quench of the insulator on the channel with PET-MAD, 10 runs (314 atoms): 800 to 1,915 s each on 16 vCPUs (AMD EPYC, Intel Xeon).", "r²SCAN relaxation of the stack in our DFT code, 10 runs (404 atoms): 433 to 1,512 s each on 16 vCPUs (Intel Xeon)."]}